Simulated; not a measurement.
{"formula": "FeOTe", "space_group": "Pmma", "property": "Bader charges", "method": {"name": "r²SCAN+rVV10, with Bader's analysis of the density", "program": "our DFT code", "known_error": "In our tests on over 100 crystals, our DFT code's and VASP's mean charges of an element differed by 0.01 e in the median, and by about 0.3 e at most, in perchlorates, where our DFT code's match a calculation with all the electrons."}, "notes": ["A Bader charge is not an oxidation state: in a salt it's usually smaller, and in an alloy it also counts how the atoms share the space.", "Our own script averages the atoms' charges, and gives any maximum of the density on a bond between two like atoms of a non-metal or metalloid to those atoms.", "Electrons between the atoms, as in an electride, count as an atom's unless the density has a maximum there.", "The values leave out spin–orbit coupling.", "The remaining notes are on the crystal's structure and ground state.", "Without a U, r²SCAN+rVV10 can turn an insulating oxide or halide with moments into a metal.", "r²SCAN+rVV10 can give a metal moments that are too large, or that the real one lacks, and can choose the wrong order."], "caution": "The crystal's structure or ground state is in some doubt; see the notes after the results.", "values": {"mean_charges_e": {"Fe": 1.42, "O": -1.29, "Te": -0.14}, "mean_basin_volumes_Å3": {"Fe": 10.1, "O": 12.8, "Te": 27.3}}, "structure": {"cell": {"a": 4.439, "b": 5.799, "c": 3.898}, "sites": [["Fe", "2e", 0.25, 0, 0.2469], ["O", "2e", 0.25, 0, 0.7474], ["Te", "2f", 0.25, 0.5, 0.2504]], "relaxed_in": "r²SCAN+rVV10", "starting_structure": "a calculated one, made by putting other elements into a structure from the Materials Project or the Crystallography Open Database and relaxing it with the learned potential PET-OMat"}, "ground_state": {"method": "r²SCAN+rVV10", "program": "our DFT code", "energy_above_hull_meV_per_atom": 217, "magnetic_order": "antiferromagnetic", "kind_of_order_is_decided_in_this_method": false}, "notes_on_the_results": {"notes": ["The remaining notes are on the crystal's structure and ground state.", "The crystal's structure is within 0.1 Å of space group Cmmm.", "The crystal's relaxation began in space group P4/nmm with 6 atoms in the primitive cell, and didn't keep that symmetry.", "Another structure of this formula, one from Alexandria in space group Pm, lies 73 meV per atom below the crystal.", "Against the structure on which the magnetic orders were first compared, the lowest one's relaxation strains the crystal by up to 7.1%.", "The magnetic order is in doubt, since the runs that ranked the orders may have filled the orbitals differently."]}, "run_times": {"this_property": ["Our DFT code, r²SCAN+rVV10 single point with Bader charges (12 atoms, 432 k-points, spin-polarised): 39 s on 16 vCPUs (AMD EPYC)."]}}